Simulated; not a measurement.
{"formula": "RbSb3Se5", "space_group": "P2_1/c", "property": "electric field gradients and quadrupole couplings", "method": {"name": "r²SCAN+rVV10", "program": "dft", "known_error": "In our tests on 74 crystals, 83 quadrupole couplings of various elements lay typically 10% from the measured ones, and within 25% four times in five, though small ones can be far off."}, "notes": ["The gradients are for atoms at rest. Vzz is the tensor's principal value of largest size. A coupling is the size of eQVzz/h, for the isotope's tabulated quadrupole moment Q (Stone, IAEA, INDC(NDS)-0833, 2021). A site's number counts its element's sites in the structure's order.", "Spin–orbit coupling is left out, which can move the gradients at and beside Sb. In our tests it moved some heavy elements' by next to nothing, and Bi's in Bi₂Se₃ by over half.", "The remaining notes are on the crystal's structure and ground state.", "The gap in r²SCAN+rVV10 is typically 20 to 30% too narrow, by our tests."], "caution": "Some of these results are doubtful; see the notes after them.", "structure": {"cell": {"a": 8.76, "b": 12.968, "c": 12.227, "beta": 128.83}, "sites": [["Rb", "4e", 0.1807, 0.2488, 0.2977], ["Sb", "4e", 0.2386, 0.5982, 0.1212], ["Sb", "4e", 0.3135, 0.5394, 0.8201], ["Sb", "4e", 0.3616, 0.558, 0.5402], ["Se", "4e", 0.0962, 0.5145, 0.2821], ["Se", "4e", 0.1323, 0.6397, 0.5861], ["Se", "4e", 0.3217, 0.0898, 0.5992], ["Se", "4e", 0.3201, 0.6903, 0.9607], ["Se", "4e", 0.4039, 0.1286, 0.1456]], "relaxed_in": "r²SCAN+rVV10", "starting_structure": "a measured one from the Crystallography Open Database"}, "values": {"sites": {"Rb": {"Vzz_1e21_V_per_m2": 3.05, "asymmetry": 0.54, "isotope": "87Rb", "quadrupole_coupling_size_MHz": 9.84, "highest_NQR_line_MHz": 5.16}, "Sb1": {"Vzz_1e21_V_per_m2": -19.1, "asymmetry": 0.4, "Vzz_axis": "at 47° to its shortest bond (to Se)", "isotope": "121Sb", "quadrupole_coupling_size_MHz": 251, "highest_NQR_line_MHz": 73.0}, "Sb2": {"Vzz_1e21_V_per_m2": -19.1, "asymmetry": 0.37, "Vzz_axis": "at 47° to its shortest bond (to Se)", "isotope": "121Sb", "quadrupole_coupling_size_MHz": 250, "highest_NQR_line_MHz": 73.2}, "Sb3": {"Vzz_1e21_V_per_m2": -22.5, "asymmetry": 0.36, "Vzz_axis": "at 47° to its shortest bond (to Se)", "isotope": "121Sb", "quadrupole_coupling_size_MHz": 295, "highest_NQR_line_MHz": 86.5}, "Se1": {"Vzz_1e21_V_per_m2": 27.8, "asymmetry": 0.88}, "Se2": {"Vzz_1e21_V_per_m2": -34.5, "asymmetry": 0.19}, "Se3": {"Vzz_1e21_V_per_m2": -26.6, "asymmetry": 0.63}, "Se4": {"Vzz_1e21_V_per_m2": -30.4, "asymmetry": 0.67}, "Se5": {"Vzz_1e21_V_per_m2": -31.2, "asymmetry": 0.51}}}, "ground_state": {"method": "r²SCAN+rVV10", "program": "dft", "energy_above_hull_meV_per_atom": 0, "magnetic_order": "none"}, "notes_on_the_results": {"notes": ["By Löwdin's projections, Sb1's p orbital along the axis of Vzz holds 0.97 electrons, and the two across it 0.79 each on average; Sb2's p orbital along the axis of Vzz holds 0.98 electrons, and the two across it 0.80 each on average; Sb3's p orbital along the axis of Vzz holds 1.02 electrons, and the two across it 0.80 each on average. These counts move charge from anions to cations, so they compare only between sites with like neighbours, and to about 0.03 electron. In our tests such counts followed large changes of a gradient, but not always those of about 10%.", "Where the asymmetry is near 1, Vzz's sign and axis say little."]}, "run_times": {"this_property": ["r²SCAN+rVV10 single point with electric field gradients (36 atoms, 36 k-points): 39 s on 16 vCPUs (Intel Xeon).", "r²SCAN+rVV10 single point (36 atoms, 36 k-points): 73 s on 16 vCPUs (Intel Xeon).", "Together these used 30 vCPU-minutes."]}}